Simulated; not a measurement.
{"formula": "MnGa2Cl4", "space_group": "Pbam", "property": "effective masses", "method": {"name": "r²SCAN+U+rVV10 without spin–orbit coupling or phonons, as the bare bands' conductivity masses, averaged over each edge's carriers at 300 K", "program": "The DFT code and BoltzTraP2 26.3.1", "known_error": "We have no test on magnets, whose masses depend strongly on the functional and the U."}, "notes": ["A carrier's mass is the harmonic mean over directions.", "The distance to the next band is the least at one k-point, among the states within 0.1 eV of the edge.", "The moments are held in their order, which a real crystal may have lost at 300 K. Another order, even of nearly the same energy, can halve or double a heavy mass.", "These masses can depend strongly on the U, and with the same U two codes differed by a quarter in one of our tests. Real carriers in such a crystal may hop as small polarons, which are left out.", "Coordinates of k are in the reciprocal axes of the conventional cell.", "The remaining notes are on the crystal's structure and ground state.", "In our tests on five chlorides and bromides, the gap in r²SCAN with a U was up to 1.5 eV too narrow.", "r²SCAN+U+rVV10 can choose the wrong magnetic order, or give one to a crystal that really has none."], "structure": {"cell": {"a": 8.399, "b": 11.224, "c": 3.778}, "sites": [["Mn", "2a", 0, 0, 0], ["Ga", "4h", 0.1148, 0.3224, 0.5], ["Cl", "4g", 0.1468, 0.8061, 0], ["Cl", "4h", 0.177, 0.0792, 0.5]], "relaxed_in": "r²SCAN+U+rVV10 (U = 1.7 eV on Mn)", "starting_structure": "a calculated one from the Alexandria database"}, "values": {"electron_mass_mₑ": 0.68, "electron_masses_by_direction_mₑ": {"along c": 0.33, "along a": 0.79, "along b": 11}, "electron_density_of_states_mass_mₑ": 1.4, "effective_density_of_conduction_states_at_300_K_per_cm3": 4.4e+19, "conduction_bottom_at": "zone-boundary point k = (0, 0.5, 0.5)", "distance_to_the_next_conduction_band_of_its_spin_eV": 0.02, "hole_mass_mₑ": 1.2, "hole_masses_by_direction_mₑ": {"along a": 0.62, "along c": 1.2, "along b": 12}, "hole_density_of_states_mass_mₑ": 1.8, "effective_density_of_valence_states_at_300_K_per_cm3": 6.1e+19, "valence_top_at": "zone-boundary point k = (0, 0.5, 0)", "distance_to_the_next_valence_band_of_its_spin_eV": 0.08}, "ground_state": {"method": "r²SCAN+U+rVV10", "program": "dft", "energy_above_hull_meV_per_atom": 104, "magnetic_order": "antiferromagnetic"}, "run_times": {"this_property": ["r²SCAN+U+rVV10 single point with band energies, 7 runs (14 atoms, 120 k-points, spin-polarised): from 15 s (bands at 1 k-point) to 79 s (bands at 320 k-points) on 16 vCPUs (Intel Xeon), summing to 5.5 min.", "BoltzTraP2, band interpolation and Boltzmann transport (14 atoms, 8 bands, 799 irreducible k-points): 30 s on 4 vCPUs (AMD EPYC).", "Together these used 91 vCPU-minutes."]}}